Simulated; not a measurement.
{"series": "A molecule breaks one of a surface atom's bonds (the etchant: HF; the proton's relay: NH₃; the atom's end groups: (OH); the atom's bonds to the solid: 3; the kind of bond: an end group's)", "what_changes": "the surface and its site", "about": "These values are gathered from the members' own records, and the series may have further members that aren't given here. A pair of members is compared in the methods that have both. The methods disagree on it if two put it in opposite orders, each by more than any stated margin, and it's otherwise too close to tell if one is within that margin. Signs are counted likewise. A percentage is null where the mean size is within the margin. Agreement between methods doesn't show that they're right.", "quantities": [{"quantity": "the barrier from the lowest earlier minimum on the surface to the saddle, in eV", "methods_and_checks": ["Plane-wave PAW DFT on slabs in the DFT code, with no zero-point terms. A learned potential proposed the structures, r²SCAN+rVV10 converged them, and any other method is a single point on those. Where 17 saddles from the same search were set against experiments, mostly for small molecules on silicon and metals, r²SCAN+rVV10's energy from the gas was off by 0.38 eV on average (70% of their mean size), and too low in 16. Against seven measured activation energies of eliminations from silanes, halodisilanes and germanes in the gas, r²SCAN+rVV10 with zero-point terms was off by 0.18 eV on average (8%), and missed our mark on the changes between like reactions (0.28 eV off, or about 100% of their mean size). On those molecules ωB97M-V (7%) and CCSD(T) (5%) met our marks. The highest step of one atom's removal didn't predict the measured activation energies of eight whole etches of Si and SiO₂, and missed our mark. Three of those, all by halogens or their atoms, had a stage for which no path to a stable product was found, and the other five were off by 0.8 eV on average (about 80%). RPBE has no dispersion term, so can put a state that dispersion binds, as it does a large adsorbed molecule, far too high. The methods' agreement is therefore also counted without it. A value “on a cluster” is a hybrid's on the slab, corrected to the named method on a cluster that is cut from it, and so isn't independent of that hybrid's."], "members": [{"member": "amorphous SiO₂ with 4.1 OH per nm²; site 1; (*O)₃Si(OH); bond to OH", "note": "Only a part of the step has a saddle. In its adsorbed complex a proton is shared or has passed to a base."}, {"member": "amorphous SiO₂ with 4.1 OH per nm²; site 3; (*O)₃Si(OH); bond to OH", "note": "Its own record lists a doubt. In its adsorbed complex a proton is shared or has passed to a base.", "r²SCAN+rVV10": 0.9, "CCSD(T) on a cluster": 0.9, "HSE06-D3(BJ)": 0.99, "rev-vdW-DF2": 0.99, "RPBE": 1.23, "ωB97M-V": 0.87}, {"member": "α-cristobalite SiO₂(101) with 4.9 single silanols per nm²; site 1; (*O)₃Si(OH); bond to OH", "note": "Its own record lists a doubt. Its path starts with one bond already parted, for which no saddle was located. In its adsorbed complex a proton is shared or has passed to a base.", "r²SCAN+rVV10": 1.11, "CCSD(T) on a cluster": 1.01, "HSE06-D3(BJ)": 1.19, "rev-vdW-DF2": 1.24, "RPBE": 1.19, "ωB97M-V": 1.0}], "agreement": {"margin": 0.03, "all methods but CCSD(T) on a cluster and RPBE": {"on_each_member's_sign": {"agree": 2, "disagree": 0}, "on_each_pair's_order": {"agree": 1, "disagree": 0}}, "all methods": {"on_each_member's_sign": {"agree": 2, "disagree": 0}, "on_each_pair's_order": {"agree": 0, "disagree": 1}}, "HSE06-D3(BJ) against r²SCAN+rVV10": {"on_each_member's_sign": {"agree": 2, "disagree": 0}, "on_each_pair's_order": {"agree": 1, "disagree": 0}, "mean_difference": 0.085, "mean_absolute_difference_as_percent_of_the_mean_size": 8.5, "mean_absolute_difference_in_changes_between_members_as_percent_of_their_mean_size": 4.8}, "rev-vdW-DF2 against r²SCAN+rVV10": {"on_each_member's_sign": {"agree": 2, "disagree": 0}, "on_each_pair's_order": {"agree": 1, "disagree": 0}, "mean_difference": 0.11, "mean_absolute_difference_as_percent_of_the_mean_size": 10.9, "mean_absolute_difference_in_changes_between_members_as_percent_of_their_mean_size": 19.0}, "ωB97M-V against r²SCAN+rVV10": {"on_each_member's_sign": {"agree": 2, "disagree": 0}, "on_each_pair's_order": {"agree": 1, "disagree": 0}, "mean_difference": -0.07, "mean_absolute_difference_as_percent_of_the_mean_size": 7.0, "mean_absolute_difference_in_changes_between_members_as_percent_of_their_mean_size": 38.1}, "CCSD(T) on a cluster against r²SCAN+rVV10": {"on_each_member's_sign": {"agree": 2, "disagree": 0}, "on_each_pair's_order": {"agree": 1, "disagree": 0}, "mean_difference": -0.05, "mean_absolute_difference_as_percent_of_the_mean_size": 5.0, "mean_absolute_difference_in_changes_between_members_as_percent_of_their_mean_size": 47.6}, "RPBE against r²SCAN+rVV10": {"on_each_member's_sign": {"agree": 2, "disagree": 0}, "on_each_pair's_order": {"agree": 0, "disagree": 1}, "mean_difference": 0.205, "mean_absolute_difference_as_percent_of_the_mean_size": 20.4, "mean_absolute_difference_in_changes_between_members_as_percent_of_their_mean_size": 119.0}}}, {"quantity": "the largest rise on the whole way from the reactants to the products, any desorption included, in eV", "methods_and_checks": ["Plane-wave PAW DFT on slabs in the DFT code, with no zero-point terms. A learned potential proposed the structures, r²SCAN+rVV10 converged them, and any other method is a single point on those. Where 17 saddles from the same search were set against experiments, mostly for small molecules on silicon and metals, r²SCAN+rVV10's energy from the gas was off by 0.38 eV on average (70% of their mean size), and too low in 16. Against seven measured activation energies of eliminations from silanes, halodisilanes and germanes in the gas, r²SCAN+rVV10 with zero-point terms was off by 0.18 eV on average (8%), and missed our mark on the changes between like reactions (0.28 eV off, or about 100% of their mean size). On those molecules ωB97M-V (7%) and CCSD(T) (5%) met our marks. The highest step of one atom's removal didn't predict the measured activation energies of eight whole etches of Si and SiO₂, and missed our mark. Three of those, all by halogens or their atoms, had a stage for which no path to a stable product was found, and the other five were off by 0.8 eV on average (about 80%). RPBE has no dispersion term, so can put a state that dispersion binds, as it does a large adsorbed molecule, far too high. The methods' agreement is therefore also counted without it. A value “on a cluster” is a hybrid's on the slab, corrected to the named method on a cluster that is cut from it, and so isn't independent of that hybrid's."], "members": [{"member": "amorphous SiO₂ with 4.1 OH per nm²; site 1; (*O)₃Si(OH); bond to OH", "note": "Its own record lists a doubt. In its adsorbed complex a proton is shared or has passed to a base. It includes the relay's own desorption.", "r²SCAN+rVV10": 1.48, "CCSD(T) on a cluster": 1.18, "HSE06-D3(BJ)": 1.47, "rev-vdW-DF2": 1.51, "RPBE": 1.24, "ωB97M-V": 1.28}, {"member": "amorphous SiO₂ with 4.1 OH per nm²; site 3; (*O)₃Si(OH); bond to OH", "note": "Its own record lists a doubt. In its adsorbed complex a proton is shared or has passed to a base. It includes the relay's own desorption.", "r²SCAN+rVV10": 1.57, "CCSD(T) on a cluster": 1.3, "HSE06-D3(BJ)": 1.54, "rev-vdW-DF2": 1.59, "RPBE": 1.23, "ωB97M-V": 1.38}, {"member": "α-cristobalite SiO₂(101) with 4.9 single silanols per nm²; site 1; (*O)₃Si(OH); bond to OH", "note": "Its own record lists a doubt. Its path starts with one bond already parted, for which no saddle was located. In its adsorbed complex a proton is shared or has passed to a base. It includes the relay's own desorption.", "r²SCAN+rVV10": 1.52, "CCSD(T) on a cluster": 1.15, "HSE06-D3(BJ)": 1.44, "rev-vdW-DF2": 1.5, "RPBE": 1.19, "ωB97M-V": 1.26}], "agreement": {"margin": 0.03, "all methods but CCSD(T) on a cluster and RPBE": {"on_each_member's_sign": {"agree": 3, "disagree": 0}, "on_each_pair's_order": {"agree": 2, "disagree": 0, "too_close_to_tell": 1}}, "all methods": {"on_each_member's_sign": {"agree": 3, "disagree": 0}, "on_each_pair's_order": {"agree": 1, "disagree": 1, "too_close_to_tell": 1}}, "HSE06-D3(BJ) against r²SCAN+rVV10": {"on_each_member's_sign": {"agree": 3, "disagree": 0}, "on_each_pair's_order": {"agree": 2, "disagree": 0, "too_close_to_tell": 1}, "mean_difference": -0.04, "mean_absolute_difference_as_percent_of_the_mean_size": 2.6, "mean_absolute_difference_in_changes_between_members_as_percent_of_their_mean_size": 77.8}, "rev-vdW-DF2 against r²SCAN+rVV10": {"on_each_member's_sign": {"agree": 3, "disagree": 0}, "on_each_pair's_order": {"agree": 2, "disagree": 0, "too_close_to_tell": 1}, "mean_difference": 0.01, "mean_absolute_difference_as_percent_of_the_mean_size": 1.5, "mean_absolute_difference_in_changes_between_members_as_percent_of_their_mean_size": 55.6}, "ωB97M-V against r²SCAN+rVV10": {"on_each_member's_sign": {"agree": 3, "disagree": 0}, "on_each_pair's_order": {"agree": 2, "disagree": 0, "too_close_to_tell": 1}, "mean_difference": -0.217, "mean_absolute_difference_as_percent_of_the_mean_size": 14.2, "mean_absolute_difference_in_changes_between_members_as_percent_of_their_mean_size": 77.8}, "CCSD(T) on a cluster against r²SCAN+rVV10": {"on_each_member's_sign": {"agree": 3, "disagree": 0}, "on_each_pair's_order": {"agree": 2, "disagree": 0, "too_close_to_tell": 1}, "mean_difference": -0.313, "mean_absolute_difference_as_percent_of_the_mean_size": 20.6, "mean_absolute_difference_in_changes_between_members_as_percent_of_their_mean_size": 111.1}, "RPBE against r²SCAN+rVV10": {"on_each_member's_sign": {"agree": 3, "disagree": 0}, "on_each_pair's_order": {"agree": 1, "disagree": 1, "too_close_to_tell": 1}, "mean_difference": -0.303, "mean_absolute_difference_as_percent_of_the_mean_size": 19.9, "mean_absolute_difference_in_changes_between_members_as_percent_of_their_mean_size": 111.1}}}, {"quantity": "the saddle's energy from the gas, in eV", "methods_and_checks": ["Plane-wave PAW DFT on slabs in the DFT code, with no zero-point terms. A learned potential proposed the structures, r²SCAN+rVV10 converged them, and any other method is a single point on those. Where 17 saddles from the same search were set against experiments, mostly for small molecules on silicon and metals, r²SCAN+rVV10's energy from the gas was off by 0.38 eV on average (70% of their mean size), and too low in 16. Against seven measured activation energies of eliminations from silanes, halodisilanes and germanes in the gas, r²SCAN+rVV10 with zero-point terms was off by 0.18 eV on average (8%), and missed our mark on the changes between like reactions (0.28 eV off, or about 100% of their mean size). On those molecules ωB97M-V (7%) and CCSD(T) (5%) met our marks. The highest step of one atom's removal didn't predict the measured activation energies of eight whole etches of Si and SiO₂, and missed our mark. Three of those, all by halogens or their atoms, had a stage for which no path to a stable product was found, and the other five were off by 0.8 eV on average (about 80%). RPBE has no dispersion term, so can put a state that dispersion binds, as it does a large adsorbed molecule, far too high. The methods' agreement is therefore also counted without it. A value “on a cluster” is a hybrid's on the slab, corrected to the named method on a cluster that is cut from it, and so isn't independent of that hybrid's."], "members": [{"member": "amorphous SiO₂ with 4.1 OH per nm²; site 1; (*O)₃Si(OH); bond to OH", "note": "Only a part of the step has a saddle. In its adsorbed complex a proton is shared or has passed to a base."}, {"member": "amorphous SiO₂ with 4.1 OH per nm²; site 3; (*O)₃Si(OH); bond to OH", "note": "Its own record lists a doubt. In its adsorbed complex a proton is shared or has passed to a base.", "r²SCAN+rVV10": -0.94, "CCSD(T) on a cluster": -0.65, "HSE06-D3(BJ)": -0.77, "rev-vdW-DF2": -0.83, "RPBE": 0.04, "ωB97M-V": -0.75}, {"member": "α-cristobalite SiO₂(101) with 4.9 single silanols per nm²; site 1; (*O)₃Si(OH); bond to OH", "note": "Its own record lists a doubt. Its path starts with one bond already parted, for which no saddle was located. In its adsorbed complex a proton is shared or has passed to a base.", "r²SCAN+rVV10": -0.75, "CCSD(T) on a cluster": -0.46, "HSE06-D3(BJ)": -0.57, "rev-vdW-DF2": -0.57, "RPBE": 0.17, "ωB97M-V": -0.58}], "agreement": {"margin": 0.03, "all methods but CCSD(T) on a cluster and RPBE": {"on_each_member's_sign": {"agree": 2, "disagree": 0}, "on_each_pair's_order": {"agree": 1, "disagree": 0}}, "all methods": {"on_each_member's_sign": {"agree": 0, "disagree": 2}, "on_each_pair's_order": {"agree": 1, "disagree": 0}}, "HSE06-D3(BJ) against r²SCAN+rVV10": {"on_each_member's_sign": {"agree": 2, "disagree": 0}, "on_each_pair's_order": {"agree": 1, "disagree": 0}, "mean_difference": 0.175, "mean_absolute_difference_as_percent_of_the_mean_size": 20.7, "mean_absolute_difference_in_changes_between_members_as_percent_of_their_mean_size": 5.3}, "rev-vdW-DF2 against r²SCAN+rVV10": {"on_each_member's_sign": {"agree": 2, "disagree": 0}, "on_each_pair's_order": {"agree": 1, "disagree": 0}, "mean_difference": 0.145, "mean_absolute_difference_as_percent_of_the_mean_size": 17.2, "mean_absolute_difference_in_changes_between_members_as_percent_of_their_mean_size": 36.8}, "ωB97M-V against r²SCAN+rVV10": {"on_each_member's_sign": {"agree": 2, "disagree": 0}, "on_each_pair's_order": {"agree": 1, "disagree": 0}, "mean_difference": 0.18, "mean_absolute_difference_as_percent_of_the_mean_size": 21.3, "mean_absolute_difference_in_changes_between_members_as_percent_of_their_mean_size": 10.5}, "CCSD(T) on a cluster against r²SCAN+rVV10": {"on_each_member's_sign": {"agree": 2, "disagree": 0}, "on_each_pair's_order": {"agree": 1, "disagree": 0}, "mean_difference": 0.29, "mean_absolute_difference_as_percent_of_the_mean_size": 34.3, "mean_absolute_difference_in_changes_between_members_as_percent_of_their_mean_size": 0.0}, "RPBE against r²SCAN+rVV10": {"on_each_member's_sign": {"agree": 0, "disagree": 2}, "on_each_pair's_order": {"agree": 1, "disagree": 0}, "mean_difference": 0.95, "mean_absolute_difference_as_percent_of_the_mean_size": 112.4, "mean_absolute_difference_in_changes_between_members_as_percent_of_their_mean_size": 31.6}}}, {"quantity": "the adsorption energy, in eV", "methods_and_checks": ["Plane-wave PAW DFT on slabs in the DFT code, with no zero-point terms. A learned potential proposed the structures, r²SCAN+rVV10 converged them, and any other method is a single point on those. Where 17 saddles from the same search were set against experiments, mostly for small molecules on silicon and metals, r²SCAN+rVV10's energy from the gas was off by 0.38 eV on average (70% of their mean size), and too low in 16. Against seven measured activation energies of eliminations from silanes, halodisilanes and germanes in the gas, r²SCAN+rVV10 with zero-point terms was off by 0.18 eV on average (8%), and missed our mark on the changes between like reactions (0.28 eV off, or about 100% of their mean size). On those molecules ωB97M-V (7%) and CCSD(T) (5%) met our marks. The highest step of one atom's removal didn't predict the measured activation energies of eight whole etches of Si and SiO₂, and missed our mark. Three of those, all by halogens or their atoms, had a stage for which no path to a stable product was found, and the other five were off by 0.8 eV on average (about 80%). RPBE has no dispersion term, so can put a state that dispersion binds, as it does a large adsorbed molecule, far too high. The methods' agreement is therefore also counted without it. A value “on a cluster” is a hybrid's on the slab, corrected to the named method on a cluster that is cut from it, and so isn't independent of that hybrid's."], "members": [{"member": "amorphous SiO₂ with 4.1 OH per nm²; site 1; (*O)₃Si(OH); bond to OH", "note": "Its own record lists a doubt. In its adsorbed complex a proton is shared or has passed to a base.", "r²SCAN+rVV10": -1.83, "CCSD(T) on a cluster": -1.53, "HSE06-D3(BJ)": -1.75, "rev-vdW-DF2": -1.81, "RPBE": -1.2, "ωB97M-V": -1.61}, {"member": "amorphous SiO₂ with 4.1 OH per nm²; site 3; (*O)₃Si(OH); bond to OH", "note": "Its own record lists a doubt. In its adsorbed complex a proton is shared or has passed to a base.", "r²SCAN+rVV10": -1.83, "CCSD(T) on a cluster": -1.55, "HSE06-D3(BJ)": -1.76, "rev-vdW-DF2": -1.82, "RPBE": -1.2, "ωB97M-V": -1.62}, {"member": "α-cristobalite SiO₂(101) with 4.9 single silanols per nm²; site 1; (*O)₃Si(OH); bond to OH", "note": "Its own record lists a doubt. Its path starts with one bond already parted, for which no saddle was located. In its adsorbed complex a proton is shared or has passed to a base.", "r²SCAN+rVV10": -1.86, "CCSD(T) on a cluster": -1.47, "HSE06-D3(BJ)": -1.76, "rev-vdW-DF2": -1.81, "RPBE": -1.02, "ωB97M-V": -1.58}], "agreement": {"margin": 0.03, "all methods but CCSD(T) on a cluster and RPBE": {"on_each_member's_sign": {"agree": 3, "disagree": 0}, "on_each_pair's_order": {"agree": 0, "disagree": 0, "too_close_to_tell": 3}}, "all methods": {"on_each_member's_sign": {"agree": 3, "disagree": 0}, "on_each_pair's_order": {"agree": 0, "disagree": 0, "too_close_to_tell": 3}}, "HSE06-D3(BJ) against r²SCAN+rVV10": {"on_each_member's_sign": {"agree": 3, "disagree": 0}, "on_each_pair's_order": {"agree": 0, "disagree": 0, "too_close_to_tell": 3}, "mean_difference": 0.0833, "mean_absolute_difference_as_percent_of_the_mean_size": 4.5, "mean_absolute_difference_in_changes_between_members_as_percent_of_their_mean_size": null}, "rev-vdW-DF2 against r²SCAN+rVV10": {"on_each_member's_sign": {"agree": 3, "disagree": 0}, "on_each_pair's_order": {"agree": 0, "disagree": 0, "too_close_to_tell": 3}, "mean_difference": 0.0267, "mean_absolute_difference_as_percent_of_the_mean_size": 1.4, "mean_absolute_difference_in_changes_between_members_as_percent_of_their_mean_size": null}, "ωB97M-V against r²SCAN+rVV10": {"on_each_member's_sign": {"agree": 3, "disagree": 0}, "on_each_pair's_order": {"agree": 0, "disagree": 0, "too_close_to_tell": 3}, "mean_difference": 0.237, "mean_absolute_difference_as_percent_of_the_mean_size": 12.9, "mean_absolute_difference_in_changes_between_members_as_percent_of_their_mean_size": null}, "CCSD(T) on a cluster against r²SCAN+rVV10": {"on_each_member's_sign": {"agree": 3, "disagree": 0}, "on_each_pair's_order": {"agree": 0, "disagree": 0, "too_close_to_tell": 3}, "mean_difference": 0.323, "mean_absolute_difference_as_percent_of_the_mean_size": 17.6, "mean_absolute_difference_in_changes_between_members_as_percent_of_their_mean_size": null}, "RPBE against r²SCAN+rVV10": {"on_each_member's_sign": {"agree": 3, "disagree": 0}, "on_each_pair's_order": {"agree": 0, "disagree": 0, "too_close_to_tell": 3}, "mean_difference": 0.7, "mean_absolute_difference_as_percent_of_the_mean_size": 38.0, "mean_absolute_difference_in_changes_between_members_as_percent_of_their_mean_size": null}}}, {"quantity": "the reaction energy, in eV", "methods_and_checks": ["Plane-wave PAW DFT on slabs in the DFT code, with no zero-point terms. A learned potential proposed the structures, r²SCAN+rVV10 converged them, and any other method is a single point on those. Where 17 saddles from the same search were set against experiments, mostly for small molecules on silicon and metals, r²SCAN+rVV10's energy from the gas was off by 0.38 eV on average (70% of their mean size), and too low in 16. Against seven measured activation energies of eliminations from silanes, halodisilanes and germanes in the gas, r²SCAN+rVV10 with zero-point terms was off by 0.18 eV on average (8%), and missed our mark on the changes between like reactions (0.28 eV off, or about 100% of their mean size). On those molecules ωB97M-V (7%) and CCSD(T) (5%) met our marks. The highest step of one atom's removal didn't predict the measured activation energies of eight whole etches of Si and SiO₂, and missed our mark. Three of those, all by halogens or their atoms, had a stage for which no path to a stable product was found, and the other five were off by 0.8 eV on average (about 80%). RPBE has no dispersion term, so can put a state that dispersion binds, as it does a large adsorbed molecule, far too high. The methods' agreement is therefore also counted without it. A value “on a cluster” is a hybrid's on the slab, corrected to the named method on a cluster that is cut from it, and so isn't independent of that hybrid's."], "members": [{"member": "amorphous SiO₂ with 4.1 OH per nm²; site 1; (*O)₃Si(OH); bond to OH", "note": "Its own record lists a doubt. In its adsorbed complex a proton is shared or has passed to a base.", "r²SCAN+rVV10": -0.34, "CCSD(T) on a cluster": -0.35, "HSE06-D3(BJ)": -0.29, "rev-vdW-DF2": -0.3, "RPBE": -0.38, "ωB97M-V": -0.33}, {"member": "amorphous SiO₂ with 4.1 OH per nm²; site 3; (*O)₃Si(OH); bond to OH", "note": "Its own record lists a doubt. In its adsorbed complex a proton is shared or has passed to a base. It's to the lowest product found. The path's own is -0.27 eV in r²SCAN+rVV10. ", "r²SCAN+rVV10": -0.34, "CCSD(T) on a cluster": -0.33, "HSE06-D3(BJ)": -0.29, "rev-vdW-DF2": -0.32, "RPBE": -0.45, "ωB97M-V": -0.32}, {"member": "α-cristobalite SiO₂(101) with 4.9 single silanols per nm²; site 1; (*O)₃Si(OH); bond to OH", "note": "Its own record lists a doubt. In its adsorbed complex a proton is shared or has passed to a base.", "r²SCAN+rVV10": -0.34, "CCSD(T) on a cluster": -0.33, "HSE06-D3(BJ)": -0.32, "rev-vdW-DF2": -0.3, "RPBE": -0.43, "ωB97M-V": -0.32}], "agreement": {"margin": 0.03, "all methods but CCSD(T) on a cluster and RPBE": {"on_each_member's_sign": {"agree": 3, "disagree": 0}, "on_each_pair's_order": {"agree": 0, "disagree": 0, "too_close_to_tell": 3}}, "all methods": {"on_each_member's_sign": {"agree": 3, "disagree": 0}, "on_each_pair's_order": {"agree": 0, "disagree": 0, "too_close_to_tell": 3}}, "HSE06-D3(BJ) against r²SCAN+rVV10": {"on_each_member's_sign": {"agree": 3, "disagree": 0}, "on_each_pair's_order": {"agree": 0, "disagree": 0, "too_close_to_tell": 3}, "mean_difference": 0.04, "mean_absolute_difference_as_percent_of_the_mean_size": 11.8, "mean_absolute_difference_in_changes_between_members_as_percent_of_their_mean_size": null}, "rev-vdW-DF2 against r²SCAN+rVV10": {"on_each_member's_sign": {"agree": 3, "disagree": 0}, "on_each_pair's_order": {"agree": 0, "disagree": 0, "too_close_to_tell": 3}, "mean_difference": 0.0333, "mean_absolute_difference_as_percent_of_the_mean_size": 9.8, "mean_absolute_difference_in_changes_between_members_as_percent_of_their_mean_size": null}, "ωB97M-V against r²SCAN+rVV10": {"on_each_member's_sign": {"agree": 3, "disagree": 0}, "on_each_pair's_order": {"agree": 0, "disagree": 0, "too_close_to_tell": 3}, "mean_difference": 0.0167, "mean_absolute_difference_as_percent_of_the_mean_size": 4.9, "mean_absolute_difference_in_changes_between_members_as_percent_of_their_mean_size": null}, "CCSD(T) on a cluster against r²SCAN+rVV10": {"on_each_member's_sign": {"agree": 3, "disagree": 0}, "on_each_pair's_order": {"agree": 0, "disagree": 0, "too_close_to_tell": 3}, "mean_difference": 0.00333, "mean_absolute_difference_as_percent_of_the_mean_size": 2.9, "mean_absolute_difference_in_changes_between_members_as_percent_of_their_mean_size": null}, "RPBE against r²SCAN+rVV10": {"on_each_member's_sign": {"agree": 3, "disagree": 0}, "on_each_pair's_order": {"agree": 0, "disagree": 0, "too_close_to_tell": 3}, "mean_difference": -0.08, "mean_absolute_difference_as_percent_of_the_mean_size": 23.5, "mean_absolute_difference_in_changes_between_members_as_percent_of_their_mean_size": null}}}]}